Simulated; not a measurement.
{"formula": "NaLiZn2H6", "space_group": "C2/c", "property": "Bader charges", "method": {"name": "r²SCAN, with Bader's analysis of the density", "program": "our DFT code", "known_error": "In our tests on over 100 crystals, our DFT code's and VASP's mean charges of an element differed by 0.01 e in the median, and by about 0.3 e at most, in perchlorates, where our DFT code's match a calculation with all the electrons."}, "notes": ["Sites are numbered by element in the order of the structure's list, and are given only where an element's atoms differ by 0.05 e or more.", "A Bader charge is not an oxidation state: in a salt it's usually smaller, and in an alloy it also counts how the atoms share the space.", "Our own script averages the atoms' charges, and gives any maximum of the density on a bond between two like atoms of a non-metal or metalloid to those atoms.", "The remaining notes are on the crystal's structure and ground state.", "The gap in r²SCAN is typically 20 to 30% too narrow, by our tests."], "structure": {"cell": {"a": 10.044, "b": 9.255, "c": 5.482, "beta": 113.38}, "sites": [["Na", "4e", 0, 0.1049, 0.25], ["Li", "4e", 0, 0.7311, 0.25], ["Zn", "8f", 0.2112, 0.4103, 0.1808], ["H", "8f", 0.1142, 0.1049, 0.6899], ["H", "8f", 0.1148, 0.2667, 0.1191], ["H", "8f", 0.1551, 0.5204, 0.3673]], "relaxed_in": "r²SCAN", "starting_structure": "a calculated one from the Alexandria database"}, "values": {"mean_charges_e": {"Na": 0.85, "Li": 0.89, "Zn": 0.76, "H": -0.54}, "charges_of_unlike_sites_e": {"H1": -0.59, "H2": -0.56, "H3": -0.48}, "mean_basin_volumes_Å3": {"Na": 9.3, "Li": 3.9, "Zn": 17.1, "H": 11.6}}, "ground_state": {"method": "r²SCAN", "program": "our DFT code", "energy_above_hull_meV_per_atom": 30, "magnetic_order": "none"}, "run_times": {"this_property": ["Our DFT code, r²SCAN single point with Bader charges (20 atoms, 168 k-points): 7 s on 16 vCPUs (Intel Xeon)."]}}